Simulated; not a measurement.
{"formula": "MgPuF5", "space_group": "C2/c", "property": "refractive index and optical absorption", "method": {"name": "r²SCAN by independent particles, moved to HSE06's gap, without excitons, local fields, phonons or spin–orbit coupling", "program": "dft", "known_error": "We have no test on magnets, and in our tests on 54 other crystals with direct gaps over 1.2 eV, it missed the refractive index measured below the gap by 3% on average."}, "notes": ["Spin–orbit coupling, which is left out, splits a partly filled f shell, and may change the gap and this spectrum markedly.", "The onsets share the error of HSE06's gap. We have no test on such magnets, and in our tests on four magnetic dioxides of actinides HSE06 missed the measured gap by 0.3 eV on average.", "Coordinates of k are in the reciprocal axes of the conventional cell.", "The remaining notes are on the crystal's structure and ground state.", "A partly filled 5f shell has several states in r²SCAN, and a calculation can end in one that is up to 0.1 eV per atom above the lowest, with another gap and another ranking of the magnetic orders.", "r²SCAN puts the filled 5f levels of plutonium too high and the empty ones too low, so the real gap may be much wider than r²SCAN's, as it was by 1.5 to 2 eV in our tests of three dioxides.", "With spin–orbit coupling a gap in r²SCAN is usually too narrow, so it needn't be nearer the real one than the gap without.", "r²SCAN can choose the wrong magnetic order, or give one to a crystal that really has none."], "caution": "Some of these results are doubtful; see the notes after them.", "values": {"refractive_index_at_long_wavelengths": 1.46, "electronic_permittivity": 2.14, "refractive_index_at_589_nm": 1.47, "refractive_index_at_589_nm_by_polarisation": {"along b": 1.46, "at 8° from c": 1.47, "nearly perpendicular to the bc plane": 1.48}, "birefringence_at_long_wavelengths": 0.023, "birefringence_at_589_nm": 0.025, "abbe_number": 80, "onset_of_direct_absorption_at_1_per_μm_eV": 4.93, "onset_above_band_gap_eV": 1.05, "onset_of_direct_absorption_at_10_per_μm_eV": 7.27, "direct_absorption_at_589_nm_per_μm": 0, "efficiency_of_an_ideal_solar_cell_0.5_μm_thick_by_direct_absorption_percent": 0.0}, "structure": {"cell": {"a": 9.215, "b": 6.605, "c": 7.802, "beta": 115.57}, "sites": [["Mg", "4a", 0, 0, 0], ["Pu", "4e", 0, 0.447, 0.25], ["F", "4e", 0, 0.0813, 0.25], ["F", "8f", 0.0144, 0.3004, 0.9726], ["F", "8f", 0.2328, 0.0264, 0.6227]], "relaxed_in": "r²SCAN", "starting_structure": "a calculated one from the Alexandria database"}, "ground_state": {"method": "r²SCAN", "program": "dft", "energy_above_hull_meV_per_atom": 93, "magnetic_order": "antiferromagnetic"}, "notes_on_the_results": {"notes": ["Every transition is moved up by 2.67 eV, which makes the least direct gap 3.88 eV, as in HSE06. That is also its band gap.", "The transition across r²SCAN's least direct gap, at the zone-boundary point k = (0.5, 0.5, 0), is forbidden or nearly so: its Kane energy 2|p|²/m is under 0.01 eV. No transition at that point up to 3.0 eV higher has a mean Kane energy of 1 eV.", "Direct absorption that is under 1 per μm, but can still matter in a thick piece, begins at the least direct gap of 3.88 eV.", "Some polarisation reaches 1 per μm at 4.91 eV, and each has done so by 6.59 eV. But they don't all reach it at once until 7.35 eV.", "Up to 11 eV, the mean ε₂, smoothed by 0.1 eV, has a peak of 1.4 at 7.5 eV.", "The shift exceeds the gap that it corrects, so the strength of the absorption near the edge is uncertain. Where that absorption is strong, the index is uncertain too, even at long wavelengths. In a magnet one shift for all transitions is crude, and those within an ion's own shell, which colour many such crystals, are missing. With Pu, spin–orbit coupling could lower the edge by anything from almost nothing to about 1.2 eV, and no value from this spectrum is corrected for that. If p, d or f levels of Pu form a band edge, spin–orbit coupling mixes them, which can brighten a weak or forbidden transition, though not one that parity forbids, and can shrink the spread between polarisations. r²SCAN misplaces the f levels of Pu, so the transitions from or to them are unreliable.", "The remaining notes are on the crystal's structure and ground state.", "The ground state's moments on plutonium are the spins alone, without the orbital moments that spin–orbit coupling brings. The real moments on plutonium, and their order, may be quite different, or they may vanish."]}, "run_times": {"this_property": ["HSE06 single point with band energies, 2 runs (14 atoms, 45 k-points, bands at 7 k-points, spin-polarised): 4.9 to 5.5 min each on 16 vCPUs.", "PBEsol+U single point, 2 runs (14 atoms, 12 k-points, spin-polarised): 16 to 21 s each on 4 vCPUs (Intel Xeon).", "PBEsol+U search for the lowest filling of the orbitals (14 atoms, 12 k-points, spin-polarised, light settings): 53 s on 4 vCPUs (Intel Xeon).", "r²SCAN single point with independent-particle optics, 2 runs (14 atoms, 196 k-points, spin-polarised): 35 s (1 k-point for the optics, 43 empty bands) and 5.8 min (69 empty bands, k·p interpolation between the k-points) on 16 vCPUs (AMD EPYC).", "Together these used 4.6 vCPU-hours."]}}